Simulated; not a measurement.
{"formula": "LaScNi2Si4", "space_group": "Amm2", "property": "relaxed structure and formation energy", "method": {"name": "r²SCAN", "program": "dft", "known_error": "On alloys and other crystals with few anions or none in our tests, it missed measured formation enthalpies by 0.05 eV per atom and volumes by 1.5% on average. Its competing phases and elements may have used any of our builds. Put on one zero, their energies agreed within 0.13 meV per atom in nine of ten, but about one magnetic run in fifty ended in another state."}, "notes": ["A learned potential took the relaxation's first steps, and DFT finished it. No distortion of lower symmetry was looked for, except any that an order of spins or orbitals brings, so the crystal may be unstable against one.", "The hull is built from a list of measured and predicted phases of these elements, in the same method. Most of those were relaxed by a learned potential and then loosely by DFT, which in a few left the potential's cell as it was.", "In our tests the cohesive energies of 22 transition metals missed by 0.4 eV per atom on average, and a compound carries its elements' errors in proportion.", "The states at the Fermi level are averaged over about 0.1 eV.", "A label such as Ni1 counts that element's sites, in the structure's order.", "Our list of phases has no other structure of this formula, so none was compared."], "structure": {"cell": {"a": 3.971, "b": 4.025, "c": 16.41}, "sites": [["La", "2a", 0, 0, 0], ["Sc", "2b", 0.5, 0, 0.2137], ["Ni", "2a", 0, 0, 0.783], ["Ni", "2b", 0.5, 0, 0.4253], ["Si", "2a", 0, 0, 0.3509], ["Si", "2a", 0, 0, 0.6501], ["Si", "2b", 0.5, 0, 0.5709], ["Si", "2b", 0.5, 0, 0.8512]], "relaxed_in": "r²SCAN", "before_relaxation": {"source": "a calculated one from the Open Quantum Materials Database", "space_group": "Amm2", "cell": {"a": 3.998, "b": 4.044, "c": 16.392}, "sites": [["La", "2a", 0, 0, 0], ["Sc", "2b", 0.5, 0, 0.2118], ["Ni", "2a", 0, 0, 0.7822], ["Ni", "2b", 0.5, 0, 0.4239], ["Si", "2a", 0, 0, 0.3498], ["Si", "2a", 0, 0, 0.6483], ["Si", "2b", 0.5, 0, 0.5691], ["Si", "2b", 0.5, 0, 0.8505]]}}, "values": {"formation_energy_eV_per_atom": -0.767, "energy_above_hull_meV_per_atom": 34, "cohesive_energy_eV_per_atom": 5.26, "band_gap_eV": 0.0, "states_at_fermi_level_per_eV_per_atom": 0.36, "unenhanced_sommerfeld_coefficient_mJ_per_K2_per_mol_of_atoms": 0.86, "density_g_per_cm3": 5.24, "volume_Å3_per_atom": 16.4, "magnetic_order": "none", "dimensions_of_bonding": 3, "is_polar": true, "nearest_neighbours_Å": {"Ni–Si": 2.18, "Si–Si": 2.37, "Sc–Si": 3.0, "La–Si": 3.06}, "neighbours": {"La": "10 Si at 3.06 to 3.18 Å, 4 Ni at 3.08 Å and 4 La (2 at 3.97 and 2 at 4.03 Å) [1 more Ni at 3.56 Å]", "Sc": "10 Si at 3.00 to 3.09 Å and 4 Ni at 3.05 Å", "Ni1": "5 Si (1 at 2.18, 2 at 2.28 and 2 at 2.30 Å) and 4 Sc at 3.05 Å", "Ni2": "5 Si (2 at 2.33, 2 at 2.35 and 1 at 2.39 Å) and 4 La at 3.08 Å", "Si1 and Si4": "4 Ni at 2.28 to 2.35 Å, 4 Si at 2.83 Å, 2 Sc at 3.00 to 3.02 Å and 2 La at 3.15 to 3.17 Å", "Si2": "1 Ni at 2.18 Å, 2 Si at 2.37 Å, 4 Sc at 3.01 Å and 2 La at 3.18 Å", "Si3": "2 Si at 2.37 Å, 1 Ni at 2.39 Å, 4 La at 3.06 Å and 2 Sc at 3.09 Å"}, "shortest_distances_of_other_pairs_Å": {"Ni–Ni": 3.67, "Sc–Sc": 3.97}, "lowest_mixture_of_other_formulas": [{"formula": "LaNiSi2", "space_group": "Cmcm", "share_of_atoms": 0.5, "formation_energy_eV_per_atom": -0.832, "structure_is_from": "the Materials Project"}, {"formula": "ScNiSi2", "space_group": "Cmcm", "share_of_atoms": 0.5, "formation_energy_eV_per_atom": -0.771, "structure_is_by_analogy": true}], "energy_above_that_mixture_meV_per_atom": 34}, "notes_on_the_results": {"notes": ["The formation energy is relative to double hcp La, hcp Sc (ferromagnetic in r²SCAN, unlike the real metal; the moments lower that metal by about 40 meV per Sc atom), ferromagnetic fcc Ni and diamond Si.", "No lower state came from starting with parallel or opposed spins."]}, "run_times": {"relaxation_and_ground_state": ["The learned potential PET-OMat, first guess at the structure, which DFT may not use (8 atoms): 8 s on 4 vCPUs (AMD EPYC).", "r²SCAN single point, 10 runs (8 atoms): from 10 s (280 k-points, light settings) to 23 s (280 k-points, spin-polarised, light settings) on 4 vCPUs (AMD EPYC), summing to 2.8 min.", "r²SCAN single point, 4 runs (16 atoms, spin-polarised, light settings): from 15 s (140 k-points) to 37 s (160 k-points) on 16 vCPUs (AMD EPYC), summing to 1.9 min.", "r²SCAN relaxation (8 atoms, 270 k-points, 5 steps): 11 s on 16 vCPUs (Intel Xeon).", "r²SCAN single point with band energies (8 atoms, 360 k-points, bands at 286 k-points): 12 s on 16 vCPUs (AMD EPYC).", "Together these used 48 vCPU-minutes."]}}